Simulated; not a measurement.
{"fragment": "HI", "formula": "HI", "covered_by": "Si*, 12 in the cell, or 7.9 a nm²", "face": "TaSi₂(10-12)", "about": "Part of a network of reactions for the thermal atomic layer deposition of TaSi2 on itself. The slab was cut from the crystal at rev-vdW-DF2's lattice (a = 4.800, c = 6.586 Å), and is 7.6 Å thick, with its lowest 52% of atoms held and Si outermost. In rev-vdW-DF2 it had the lowest surface energy of 24 endings of 6 low-index faces that aren't polar, each in its smallest cell, at chemical potentials midway between those of the film's equilibria with its two neighbouring solids. In rev-vdW-DF2's tests of this slab with Cl, CO and an adatom, a finer k-mesh than the energies' moved an energy of adsorption by up to 0.009 eV (0.6%), a wider cell (where the site was the same) by 0.01 eV (0.7%), and more held layers by 0.06 eV (3.8%), where the percentages are of those energies' mean size.", "method": "Plane-wave PAW DFT in our DFT code. rev-vdW-DF2 made the structures and vibrations, from starts that learned potentials proposed, and r²SCAN+rVV10, optB88-vdW and RPBE are single points on those structures. optB88-vdW is close kin to rev-vdW-DF2, so their agreement shows little. RPBE has no dispersion, so it binds large fragments too weakly, to the slab and to each other. A star marks what is adsorbed. Energies are electronic, with no zero-point energy unless they say so. PET-MAD ran with D3 dispersion. The slab is Ta27Si60, with its lowest 45 atoms held, in a cell of 1.53 nm² by 25 Å, with a dipole correction. Its k-mesh is 2×2 shifted for structures and 3×3 shifted for energies, which are extrapolated from a Gaussian smearing of 0.2 eV. Each energy had a search for lower electronic states. rev-vdW-DF2's also tested for a magnet, and the other methods have spin only where it found one. In a bond or a structure the slab's atoms are marked (s) and the layer's (l), and z is from the slab's highest atom under the layer alone. Atoms count as bonded within 1.22 times the sum of their covalent radii plus 0.1 Å, and hollows of different stacking aren't told apart. Wavenumbers are with the slab held still, so by the reduced mass the stretch of a bond to one of its atoms is too low, by up to about half where that atom is much the lighter. The layer is held still too, so the stretch of a heavy atom's bond to one of its light atoms can be several times too low. The layer serves as the surface. Its atoms stay near their places in the lowest arrangement found in which all touch the slab, and none of the slab's moves by over about 1.8 Å. Each energy is taken against that layer alone. Whatever the equation names is added to the whole layer. Whether such a layer would form, or last at a process's temperature, isn't tested here.", "the_layer_alone_in_rev-vdW-DF2": {"copies_by_their_bonds": {"Si to 2 Si and 2 Ta": 6, "Si to 2 Si and 1 Ta": 3, "Si to 3 Si and 1 Ta": 3}, "contacts_of_bonding_length_between_copies": {"Si–Si": 12}}, "known_errors": ["Against 9 binding energies of H, O and small molecules on Ru, Rh and Ir, derived from measurements, the mean absolute error was 0.33 eV (29% of the mean size) in rev-vdW-DF2, 0.49 (43%) in r²SCAN+rVV10, 0.33 (29%) in optB88-vdW and 0.29 (25%) in RPBE. In rev-vdW-DF2, all of them were too strong. RPBE's error is mostly that of NH₃ and two alkanes, which it binds too weakly or not at all. In rev-vdW-DF2, 7 differences between them of over 0.2 eV (0.61 on average) were 25% off, and 100% had the right sign. So rev-vdW-DF2 missed our pass mark (0.2 eV and 25%, with differences under 50% off and 85% right in sign). Trends between faces are barely tested. No measured case had a halogen, a precursor or a large ligand, or was on Mo or a compound.", "That check is of clean faces. Among spectators only two values were checked, water's binding among O on Ru and CO's barrier to burning among O on Rh (with 0.44 of a layer, against the measured 0.5), and the mean absolute error was 0.18 eV (20% of the mean size) in rev-vdW-DF2, 0.33 (37%) in r²SCAN+rVV10, 0.18 (21%) in optB88-vdW and 0.27 (30%) in RPBE. These are too few for a pass.", "A lower arrangement may exist. A fragment that is no step's reactant has seldom had such a start.", "Of 161 random states and tops on covered faces, a search twice as long from another seed found one lower by over 0.1 eV for 29 (18%), by 1.12 eV at most, and only a higher one for 25. It found one for 1 of the 2 that had none.", "In 14 random cases with no spin in the narrower cells, VASP's r²SCAN+rVV10 gave the saddles' heights over their two ends within 0.008 eV of this program's on average (1.0% of their mean size), and 0.04 eV at worst."], "search": "The learned potential PET-MAD relaxed 32 starts, and then 16 changes to the lowest. Another learned potential relaxed the lowest again, with more starts. DFT relaxed 5 of the proposed structures.", "reaction": "HI(g) → HI*", "its_energy_eV": {"covered": {"rev-vdW-DF2": -0.38, "r²SCAN+rVV10": -0.37, "optB88-vdW": -0.42, "RPBE": 0.12, "range": "0.54 eV, 167% of their mean size (0.05 eV without RPBE)", "signs": "differ, but only by RPBE's"}, "clean": {"rev-vdW-DF2": -0.33, "r²SCAN+rVV10": -0.33, "optB88-vdW": -0.38, "RPBE": 0.04}}, "rise_from_the_clean_face_eV": {"rev-vdW-DF2": -0.04, "r²SCAN+rVV10": -0.04, "optB88-vdW": -0.05, "RPBE": 0.08, "range": "0.13 eV, of values near zero (0.01 eV without RPBE)", "signs": "differ, but only by RPBE's"}, "in_rev-vdW-DF2": {"bonded": "no bond to the slab", "bonded_on_the_clean_face": "no bond to the slab", "bonds_to_the_slab_Å": "none, and the nearest contact is 2.26 Å", "own_bonds_Å": {"I1–H2": 1.68}, "bader_charge_e": -0.11, "bader_charges_e": {"I1": -0.06, "H2": -0.05}, "work_function_eV": {"the_layer_alone": 4.83, "with_it": 4.96}, "wavenumbers_cm-1": "14 26 38 253 323 1654", "structure_Å": "I1 0.00 0.00 3.25; H2 -0.89 0.54 1.93"}, "run_times": ["a search for a fragment's layers with the learned potential PET-MAD (120 atoms): 3,167 s on 16 vCPUs (AMD EPYC).", "anneals by molecular dynamics, and relaxations with a learned potential, and not DFT (99 atoms): 112 s on one shared H100.", "relaxations with a learned potential, and not DFT, 2 runs (99 to 101 atoms): 1 to 9 s each on one shared H100.", "rev-vdW-DF2 relaxation of a slab in our DFT code, 9 runs (99 to 101 atoms): 76 to 450 s each on 16 vCPUs (AMD EPYC, Intel Xeon).", "rev-vdW-DF2 single point on a slab in our DFT code, with a search for lower electronic states, 4 runs (99 to 101 atoms): 78 to 406 s each on 16 vCPUs (AMD EPYC, Intel Xeon).", "a search for a fragment's poses with the learned potential PET-MAD (101 atoms): 245 s on 16 vCPUs (Intel Xeon).", "r²SCAN+rVV10 single point on a slab in our DFT code, with a search for lower electronic states, 2 runs (99 to 101 atoms): 214 to 579 s each on 16 vCPUs (AMD EPYC, Intel Xeon).", "optB88-vdW single point on a slab in our DFT code, with a search for lower electronic states, 2 runs (99 to 101 atoms): 82 to 121 s each on 16 vCPUs (AMD EPYC).", "RPBE single point on a slab in our DFT code, with a search for lower electronic states, 2 runs (99 to 101 atoms): 75 to 92 s each on 16 vCPUs (AMD EPYC, Intel Xeon).", "rev-vdW-DF2 force constants of an adsorbate by finite differences in our DFT code (101 atoms): 422 s on 16 vCPUs (Intel Xeon)."]}